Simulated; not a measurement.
{"formula": "Sc2ZrGa", "space_group": "Pmma", "property": "relaxed structure and formation energy", "method": {"name": "r²SCAN", "program": "dft", "known_error": "On alloys and other crystals with few anions or none in our tests, it missed measured formation enthalpies by 0.05 eV per atom and volumes by 1.5% on average. Its competing phases and elements may have used any of our builds. Put on one zero, their energies agreed within 0.13 meV per atom in nine of ten, but about one magnetic run in fifty ended in another state."}, "notes": ["A learned potential took the relaxation's first steps, and DFT finished it. No distortion of lower symmetry was looked for, except any that an order of spins or orbitals brings, so the crystal may be unstable against one.", "The hull is built from a list of measured and predicted phases of these elements, in the same method. Most of those were relaxed by a learned potential and then loosely by DFT, which in a few left the potential's cell as it was.", "In our tests the cohesive energies of 22 transition metals missed by 0.4 eV per atom on average, and a compound carries its elements' errors in proportion.", "The states at the Fermi level are averaged over about 0.1 eV.", "A label such as Sc1 counts that element's sites, in the structure's order.", "The formation energy is relative to hcp Sc (ferromagnetic in r²SCAN, unlike the real metal; the moments lower that metal by about 40 meV per Sc atom), ω-Zr (lower in r²SCAN than its usual form) and α-Ga.", "Our list of phases has no other structure of this formula, so none was compared."], "values": {"formation_energy_eV_per_atom": -0.323, "energy_above_hull_meV_per_atom": 89, "cohesive_energy_eV_per_atom": 4.47, "band_gap_eV": 0.0, "states_at_fermi_level_per_eV_per_atom": 0.79, "unenhanced_sommerfeld_coefficient_mJ_per_K2_per_mol_of_atoms": 1.87, "density_g_per_cm3": 4.89, "volume_Å3_per_atom": 21.28, "magnetic_order": "none", "dimensions_of_bonding": 3, "is_polar": false, "nearest_neighbours_Å": {"Sc–Ga": 2.83, "Sc–Zr": 3.07}, "neighbours": {"Sc1": "6 Ga (2 at 2.92 and 4 at 2.97 Å), 6 Sc (2 at 3.25, 2 at 3.34 and 2 at 3.53 Å) and 2 Zr at 3.38 Å", "Sc2": "2 Ga at 2.83 Å, 6 Zr (4 at 3.07 and 2 at 3.24 Å) and 4 Sc (2 at 3.25 and 2 at 3.34 Å) [anticuboctahedron]", "Zr": "8 Sc (4 at 3.07, 2 at 3.24 and 2 at 3.38 Å) and 4 Zr (2 at 3.15 and 2 at 3.34 Å) [anticuboctahedron]", "Ga": "8 Sc (2 at 2.83, 2 at 2.92 and 4 at 2.97 Å) and 4 Ga (2 at 3.33 and 2 at 3.34 Å)"}, "shortest_distances_of_other_pairs_Å": {"Zr–Ga": 3.94}, "lowest_mixture_of_other_formulas": [{"formula": "Sc2Ga", "space_group": "P6_3/mmc", "share_of_atoms": 0.708, "formation_energy_eV_per_atom": -0.543, "structure_is_by_analogy": true}, {"formula": "ScZr8", "space_group": "P6/mmm", "share_of_atoms": 0.25, "formation_energy_eV_per_atom": -0.02, "structure_is_by_analogy": true}, {"formula": "Zr2Ga", "space_group": "I4/mcm", "share_of_atoms": 0.042, "formation_energy_eV_per_atom": -0.53, "structure_is_from": "the Materials Project"}], "energy_above_that_mixture_meV_per_atom": 89}, "structure": {"cell": {"a": 4.9, "b": 3.337, "c": 10.413}, "sites": [["Sc", "2e", 0.25, 0, 0.1223], ["Sc", "2e", 0.25, 0, 0.6721], ["Zr", "2f", 0.25, 0.5, 0.4049], ["Ga", "2f", 0.25, 0.5, 0.8918]], "relaxed_in": "r²SCAN", "before_relaxation": {"source": "a calculated one from the Alexandria database", "space_group": "Pmma", "cell": {"a": 4.923, "b": 3.315, "c": 10.459}, "sites": [["Sc", "2e", 0.25, 0, 0.1257], ["Sc", "2e", 0.25, 0, 0.6727], ["Zr", "2f", 0.25, 0.5, 0.4048], ["Ga", "2f", 0.25, 0.5, 0.8956]]}}, "notes_on_the_results": {"notes": ["No lower state came from starting with parallel or opposed spins."]}, "run_times": {"relaxation_and_ground_state": ["The learned potential PET-MAD, first guess at the structure, which DFT may not use (8 atoms): 10 s on 4 vCPUs (Intel Xeon).", "r²SCAN single point, 10 runs (8 atoms): from 11 s (270 k-points, light settings) to 62 s (270 k-points, spin-polarised, light settings) on 4 vCPUs (Intel Xeon), summing to 4.0 min.", "r²SCAN single point, 4 runs (16 atoms, spin-polarised, light settings): from 13 s (144 k-points) to 28 s (140 k-points) on 16 vCPUs, summing to 81 s.", "r²SCAN relaxation (8 atoms, 216 k-points, 6 steps): 16 s on 16 vCPUs (Intel Xeon).", "r²SCAN single point with band energies (8 atoms, 270 k-points, bands at 242 k-points): 16 s on 16 vCPUs (Intel Xeon).", "Together these used 47 vCPU-minutes."]}}